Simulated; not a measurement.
{"formula": "BaTiO3", "space_group": "R3m", "property": "a dopant's or impurity's charge states, levels and formation energy", "of": {"defect": "interstitial Cr"}, "series": ["Guests between the atoms in BaTiO3 (R3m)", "Cr between the atoms in different crystals"], "results": {"r²SCAN": {"method": {"name": "r²SCAN supercell at one k-point, searched from several starting structures in PBEsol, corrected for its size, and set against HSE06's band edges, with the energies of the states that are stable or nearly so from a larger supercell of 130 atoms", "program": "VASP 6.6.1 for the supercells and the alignment of the band edges, and our DFT code for the host's permittivities, gap in HSE06 and competing phases, with our own scripts for the search, the relaxations and the size correction", "known_error": "As it's run here, against 10 measured levels of interstitials (all in Si or Ge), this method was 0.08 eV off on average, or 7% of the gap (18% at worst), where guessing mid-gap is 27% off. Any that it didn't find in the gap (2) count as at its edge. That passed our mark. The tests of the method as it's run here weren't blind: the calculation, and our rules for which values count, were refined after results on those cases had been seen, though nothing was fitted to them. Formation energies were checked only for 8 interstitial 3d metals in Si, and were 0.43 eV (16%) from measured ones on average, and mostly too low.", "formation_energies": "They are VASP's, all lowered by 0.40 eV, which is our DFT code's difference from it on single points at a charge of +2, each with its own elements. That is because VASP's PAW files here are lighter. At a charge of +6 the shifted energy still lies about 0.34 eV above our DFT code's. The codes' difference can change with the guest's valence and bonds, so at another charge most of that shift may not apply."}, "values": {"host_band_gap_in_HSE06_eV": 3.96, "stable_charges": [6, 5, 4, 3, 2, 1], "further_charges_may_be_stable": true, "transition_levels": [{"charges": "+6/+5", "above_valence_band_eV": 0.42, "below_conduction_band_eV": 3.54}, {"charges": "+5/+4", "above_valence_band_eV": 0.88, "below_conduction_band_eV": 3.08}, {"charges": "+4/+3", "above_valence_band_eV": 1.07, "below_conduction_band_eV": 2.89}, {"charges": "+3/+2", "above_valence_band_eV": 1.69, "below_conduction_band_eV": 2.27}, {"charges": "+2/+1", "above_valence_band_eV": null, "below_conduction_band_eV": null}], "formation_energy_with_fermi_level_at_valence_band_top_eV": {"+6": -6.92, "+5": -6.5, "+4": -5.62, "+3": -4.55, "+2": -2.86, "+1": null}, "formation_energy_with_fermi_level_in_mid_gap_eV": 1.1, "growth_for_these_energies": {"favours_the_defect": "most", "chemical_potentials_from_elements_at_0_K_eV": {"Cr": 0.0}, "in_equilibrium_with": ["elemental Cr"]}, "unpaired_electrons": {"+6": 0, "+5": 1, "+4": 2, "+3": 3, "+2": 4}, "capture_of_a_carrier": {"charge_before": 3, "captures": "electron", "zero_phonon_line_eV": 2.27, "relaxation_energy_eV": 0.77, "mean_phonon_energy_meV": 72, "huang_rhys_factor": 10.6, "classical_barrier_to_nonradiative_capture_eV": 0.74, "emission_peak_if_radiative_eV": 1.5, "emission_width_at_300_K_eV": 0.59}}, "bader_charges": {"method": "Bader's partition of r²SCAN's density in our DFT code, on VASP's structures and spins, in units of e. They are usually much smaller than formal charges.", "by_the_cell's_charge": {"+6": {"guest": 2.09, "nearest_neighbours": [{"element": "O", "count": 5, "mean_charge": -1.04, "in_the_perfect_crystal": -1.29}]}, "+5": {"guest": 1.98, "nearest_neighbours": [{"element": "O", "count": 5, "mean_charge": -1.12, "in_the_perfect_crystal": -1.29}]}, "+4": {"guest": 1.85, "nearest_neighbours": [{"element": "O", "count": 4, "mean_charge": -1.18, "in_the_perfect_crystal": -1.29}]}, "+3": {"guest": 1.66, "nearest_neighbours": [{"element": "O", "count": 4, "mean_charge": -1.26, "in_the_perfect_crystal": -1.29}]}, "+2": {"guest": 1.38, "nearest_neighbours": [{"element": "O", "count": 4, "mean_charge": -1.31, "in_the_perfect_crystal": -1.29}]}}}, "second_code": {"method": "Our DFT code repeated the stable states in r²SCAN as single points on VASP's structures and spins, with its own PAW files and its own energies of the elements. It then searched each for a lower electronic state, with the spin free and the atoms held. The structures, the band edges, any change in a larger supercell and any hydrogen-like estimate are taken from the first calculation, so those aren't checked.", "levels_above_valence_band": {"(+6/+5)": {"VASP_eV": 0.42, "dft_eV": 0.51, "difference_as_percent_of_the_gap": 2.2}, "(+5/+4)": {"VASP_eV": 0.88, "dft_eV": 1.0, "difference_as_percent_of_the_gap": 3.1}, "(+4/+3)": {"VASP_eV": 1.07, "dft_eV": 1.15, "difference_as_percent_of_the_gap": 2.0}, "(+3/+2)": {"VASP_eV": 1.69, "dft_eV": 1.74, "difference_as_percent_of_the_gap": 1.0}}, "formation_energy_from_the_elements_in_mid_gap": {"dft_eV": 1.1, "difference_as_percent": -26.7}, "search_by_charge": {"+6": "It found no state more than 0.05 eV lower.", "+5": "It found no state more than 0.05 eV lower.", "+4": "It found no state more than 0.05 eV lower.", "+3": "It found no state more than 0.05 eV lower.", "+2": "It found no state more than 0.05 eV lower."}}, "g0w0": {"method": "Our DFT code ran G₀W₀ from r²SCAN, without spin–orbit coupling, on the host's own cell, with a k-mesh of 4×4×4, and on the defect's closed shells, with the supercell's 60 sites and one k-point. A closed shell's quasiparticle gives the level with the atoms held, and our own code corrects that for the cell's size, taking its charge as a point. VASP's energy of the relaxation that follows is added where an electron leaves, and subtracted where one arrives. A level that takes several electrons at once is the mean of its steps. These levels weren't converged in the cell's size or checked against measurements, and a d or f level can depend strongly on the functional from which G₀W₀ starts.", "host's_gap_eV": 4.08, "levels": {"(+6/+5)": {"r²SCAN's_level_as_percent_of_HSE06's_gap": 11, "G₀W₀'s_level_above_its_valence_band_eV": 0.22, "as_percent_of_its_gap": 5, "steps": [{"from_charge": 6, "to_charge": 5, "G₀W₀'s_level_with_the_atoms_held_eV": 1.22, "r²SCAN's_relaxation_energy_eV": 0.67, "doubt": "Relaxed from its copy nearest the initial structure, the final state lies 0.16 eV higher in this supercell, so the relaxation energy is unsure by at least that difference.", "change_in_a_larger_supercell_eV": -0.32}]}}}}, "HSE06": {"method": {"name": "HSE06 supercell at one k-point, with the atoms relaxed from where r²SCAN left them after a search in PBEsol, and also from where the other hybrid did, and corrected for its size, with r²SCAN's changes of energy in a larger supercell of 130 atoms", "program": "Our DFT code, after the semilocal runs in VASP 6.6.1, with our own scripts for the search, the relaxations and the size correction", "known_error": "As it's run here, against 9 measured levels of interstitials (all in Si or Ge), this method was 0.13 eV off on average, or 12% of the gap (28% at worst), where guessing mid-gap is 26% off. Any that it didn't find in the gap (2) count as at its edge. That missed our pass mark, since it lacked over a fifth of the levels. It gave no value for 1 more. The tests of the method as it's run here weren't blind: the calculation, and our rules for which values count, were refined after results on those cases had been seen, though nothing was fitted to them."}, "values": {"host_band_gap_eV": 4.16, "stable_charges": [5, 3, 2, 0], "further_charges_may_be_stable": true, "transition_levels": [{"charges": "+5/+3", "above_valence_band_eV": 0.66, "below_conduction_band_eV": 3.5}, {"charges": "+3/+2", "above_valence_band_eV": 1.73, "below_conduction_band_eV": 2.42}, {"charges": "+2/0", "above_valence_band_eV": 3.7, "below_conduction_band_eV": 0.46}], "capture_of_a_carrier": {"charge_before": 3, "captures": "electron", "zero_phonon_line_eV": 2.42, "relaxation_energy_eV": 0.94, "mean_phonon_energy_meV": 76, "huang_rhys_factor": 12.3, "classical_barrier_to_nonradiative_capture_eV": 0.59, "emission_peak_if_radiative_eV": 1.48, "emission_width_at_300_K_eV": 0.66}}}, "DD-RSH-CAM": {"method": {"name": "DD-RSH-CAM supercell at one k-point, with the atoms relaxed from where r²SCAN left them after a search in PBEsol, and also from where the other hybrid did, and corrected for its size, with r²SCAN's changes of energy in a larger supercell of 130 atoms", "program": "Our DFT code, after the semilocal runs in VASP 6.6.1, with our own scripts for the search, the relaxations and the size correction", "known_error": "As it's run here, against 9 measured levels of interstitials (all in Si or Ge), this method was 0.23 eV off on average, or 20% of the gap (54% at worst), and mostly too high, where guessing mid-gap is 26% off. Any that it didn't find in the gap (2) count as at its edge. That missed our pass mark, since it lacked over a fifth of the levels. It gave no value for 1 more. The tests of the method as it's run here weren't blind: the calculation, and our rules for which values count, were refined after results on those cases had been seen, though nothing was fitted to them."}, "values": {"host_band_gap_eV": 5.19, "stable_charges": null, "transition_levels": [{"charges": "+3/+2", "above_valence_band_eV": 2.04, "below_conduction_band_eV": 3.16}, {"charges": "+2/0", "above_valence_band_eV": 4.04, "below_conduction_band_eV": 1.15}]}}}, "formation_energy_from_the_elements_in_mid_gap": {"about": "The guest comes from its element at 0 K, and any atom that it replaces returns to its own, so no compound limits their chemical potentials. The Fermi level is in the middle of HSE06's gap, and each method has its own lowest charge there. The elements have r²SCAN's structures and magnetic orders in each method, but for weak moments and moves worth under 0.05 eV, and any change that r²SCAN found in a larger supercell is added in each. Unless it's noted otherwise, the r²SCAN and rev-vdW-DF2 values are VASP's, shifted by our DFT code's difference from it on single points in r²SCAN. The HSE06 value comes from the same code and supercells as its levels, with no dispersion forces. The rev-vdW-DF2 value comes from single points in VASP on r²SCAN's structures and spins, at each charge within 0.5 eV of the lowest in r²SCAN. HSE06's and rev-vdW-DF2's formation energies haven't been checked against measurements. HSE06's value rests on elemental Cr, and a hybrid is poorly suited to a magnetic metal. The shift of VASP's values is 0.40 eV downwards.", "r²SCAN": {"program": "VASP, shifted towards our DFT code", "charge": 2, "energy_eV": 1.1}, "HSE06": {"program": "our DFT code", "charge": 2, "energy_eV": 0.78, "by_charge_with_fermi_level_at_valence_band_top_eV": {"+5": -6.43, "+3": -5.12, "+2": -3.38, "0": 4.01}}, "rev-vdW-DF2": {"program": "VASP, shifted towards our DFT code", "charge": 2, "energy_eV": 1.76}, "agreement": {"on_the_sign": "they agree", "spread_eV": 0.98, "spread_as_percent_of_the_mean_size": 81}}, "explaining_quantities": {"about": "These are for the first supercell, and the charges that came out stable, except those whose energy is only an estimate. Each functional relaxes from the last one's structure, and stops once it's predicted to gain under 8 meV more (16 in r²SCAN, after its first step), so distances may be a few hundredths of an Å off its own minimum, or still the last one's. One k-point can split bonds that should be equal, by as much as 6% for a soft centre in a narrow gap, and so a splitting of that size doesn't show a real distortion. A guest's move off its site may be false too. Orbitals are Kohn–Sham ones at the supercell's one k-point, which misses the band edges, and count from that functional's own valence-band top with no correction for the cell's charge, so they aren't transition levels. The nearest atoms needn't all be bonded.", "host_band_edges_on_r²SCAN's_structure_with_the_mean_potentials_aligned": {"r²SCAN": {"valence_band_top_eV": 0.0, "conduction_band_bottom_eV": 2.83}, "HSE06": {"valence_band_top_eV": -0.73, "conduction_band_bottom_eV": 3.23}}, "host_static_permittivity_in_r²SCAN_principal_values": [23.8, 46.5, 46.5], "r²SCAN": {"moments_and_shares": "within VASP's atomic spheres", "by_charge": {"+6": {"nearest_atoms_Å": {"O": [1.62, 1.76, 1.77, 1.84, 1.88]}, "largest_move_of_a_host_atom_Å": 0.78, "the_cell's_moment_μB": 0, "highest_filled_orbital": {"eV": -0.24, "percent_on_the_guest": 0}, "lowest_empty_orbital": {"eV": 0.81, "percent_on_the_guest": 67}}, "+5": {"nearest_atoms_Å": {"O": [1.6, 1.87, 1.87, 1.89, 1.89]}, "largest_move_of_a_host_atom_Å": 0.74, "the_cell's_moment_μB": 1, "moment_on_the_guest_μB": 1.01, "highest_filled_orbital": {"eV": 0.15, "percent_on_the_guest": 57}, "lowest_empty_orbital": {"eV": 1.17, "percent_on_the_guest": 62}}, "+4": {"nearest_atoms_Å": {"O": [1.8, 1.81, 1.82, 1.82]}, "largest_move_of_a_host_atom_Å": 0.57, "the_cell's_moment_μB": 2, "moment_on_the_guest_μB": 1.69, "highest_filled_orbital": {"eV": 0.18, "percent_on_the_guest": 42}, "lowest_empty_orbital": {"eV": 0.94, "percent_on_the_guest": 64}}, "+3": {"no_atom_moved_in_this_functional": true, "nearest_atoms_Å": {"O": [1.86, 1.87, 1.87, 1.88]}, "largest_move_of_a_host_atom_Å": 0.58, "the_cell's_moment_μB": 3, "moment_on_the_guest_μB": 2.43, "highest_filled_orbital": {"eV": 0.62, "percent_on_the_guest": 59}, "lowest_empty_orbital": {"eV": 1.32, "percent_on_the_guest": 76}}, "+2": {"nearest_atoms_Å": {"O": [1.94, 1.95, 1.96, 1.96]}, "largest_move_of_a_host_atom_Å": 0.56, "the_cell's_moment_μB": 4, "moment_on_the_guest_μB": 3.1, "highest_filled_orbital": {"eV": 1.27, "percent_on_the_guest": 73}, "lowest_empty_orbital": {"eV": 2.69, "percent_on_the_guest": 1}}}}, "HSE06": {"moments_and_shares": "Hirshfeld's and Voronoi's, in our DFT code", "by_charge": {"+6": {"is_settled": false, "nearest_atoms_Å": {"O": [1.59, 1.83, 1.84, 1.85, 1.87]}, "largest_move_of_a_host_atom_Å": 0.85, "the_cell's_moment_μB": 0, "moment_on_the_guest_μB": -0.98, "highest_filled_orbital": {"eV": -0.2, "percent_on_the_guest": 5}, "lowest_empty_orbital": {"eV": 2.22, "percent_on_the_guest": 8}}, "+5": {"nearest_atoms_Å": {"O": [1.58, 1.84, 1.85, 1.86, 1.87]}, "largest_move_of_a_host_atom_Å": 0.79, "the_cell's_moment_μB": 1, "moment_on_the_guest_μB": 1.0, "highest_filled_orbital": {"eV": -0.13, "percent_on_the_guest": 1}, "lowest_empty_orbital": {"eV": 2.6, "percent_on_the_guest": 55}}, "+3": {"nearest_atoms_Å": {"O": [1.86, 1.86, 1.87, 1.87]}, "largest_move_of_a_host_atom_Å": 0.62, "the_cell's_moment_μB": 3, "moment_on_the_guest_μB": 2.54, "highest_filled_orbital": {"eV": 0.29, "percent_on_the_guest": 35}, "lowest_empty_orbital": {"eV": 3.13, "percent_on_the_guest": 71}}, "+2": {"nearest_atoms_Å": {"O": [1.95, 1.95, 1.96, 1.96]}, "largest_move_of_a_host_atom_Å": 0.59, "the_cell's_moment_μB": 4, "moment_on_the_guest_μB": 3.31, "highest_filled_orbital": {"eV": 1.02, "percent_on_the_guest": 67}, "lowest_empty_orbital": {"eV": 4.13, "percent_on_the_guest": 1}}, "0": {"nearest_atoms_Å": {"O": [1.95, 1.96, 1.97, 1.97]}, "largest_move_of_a_host_atom_Å": 0.57, "the_cell's_moment_μB": 2, "moment_on_the_guest_μB": 3.27, "highest_filled_orbital": {"eV": 3.02, "percent_on_the_guest": 1}, "lowest_empty_orbital": {"eV": 4.24, "percent_on_the_guest": 1}}}}, "DD-RSH-CAM": {"moments_and_shares": "Hirshfeld's and Voronoi's, in our DFT code", "by_charge": {"+6": {"is_settled": false, "nearest_atoms_Å": {"O": [1.57, 1.82, 1.83, 1.83, 1.84]}, "largest_move_of_a_host_atom_Å": 0.91, "the_cell's_moment_μB": 0, "moment_on_the_guest_μB": -1.15, "highest_filled_orbital": {"eV": -0.22, "percent_on_the_guest": 0}, "lowest_empty_orbital": {"eV": 3.35, "percent_on_the_guest": 48}}, "+3": {"is_settled": false, "nearest_atoms_Å": {"O": [1.81, 1.82, 1.91, 1.92]}, "largest_move_of_a_host_atom_Å": 0.66, "the_cell's_moment_μB": 3, "moment_on_the_guest_μB": 2.69, "highest_filled_orbital": {"eV": -0.04, "percent_on_the_guest": 5}, "lowest_empty_orbital": {"eV": 4.31, "percent_on_the_guest": 65}}, "+2": {"is_settled": false, "nearest_atoms_Å": {"O": [1.95, 1.95, 1.96, 1.96]}, "largest_move_of_a_host_atom_Å": 0.6, "the_cell's_moment_μB": 4, "moment_on_the_guest_μB": 3.41, "highest_filled_orbital": {"eV": 0.7, "percent_on_the_guest": 64}, "lowest_empty_orbital": {"eV": 5.15, "percent_on_the_guest": 1}}, "0": {"is_settled": false, "nearest_atoms_Å": {"O": [1.96, 1.96, 1.96, 1.96]}, "largest_move_of_a_host_atom_Å": 0.59, "the_cell's_moment_μB": 2, "moment_on_the_guest_μB": 3.38, "highest_filled_orbital": {"eV": 2.49, "percent_on_the_guest": 1}, "lowest_empty_orbital": {"eV": 5.29, "percent_on_the_guest": 1}}}}}, "structure": {"host": {"relaxed_in": "r²SCAN", "relaxed_by": "our DFT code", "cell": {"a": 5.68, "c": 6.994}, "sites": [["Ba", "3a", 0, 0, 0], ["Ti", "3a", 0, 0, 0.4865], ["O", "9b", 0.1634, 0.8366, 0.3496]], "starting_structure": "a measured one from the Crystallography Open Database"}, "defect_in_r²SCAN": {"supercell_vectors_Å": [[-5.68, 6.558, -4.663], [2.84, 8.198, 4.663], [5.68, 6.558, -4.663]], "the_16_nearest_atoms_from_the_guest_by_charge_Å": {"+6": [["O", 0.78, -1.42, 0.05], ["O", -1.68, -0.51, 0.17], ["O", 0.23, 0.52, 1.67], ["O", -0.38, -0.01, -1.8], ["O", 1.51, 1.09, -0.26], ["Ba", -1.08, 2.27, -0.2], ["Ti", -0.75, -2.02, -1.47], ["Ti", 2.39, -0.16, 1.08], ["Ba", -0.9, -1.81, 2.32], ["Ba", 2.14, -0.04, -2.59], ["O", -2.31, 0.92, 2.28], ["O", 2.08, -1.63, 2.22], ["O", -0.87, -3.36, -0.19], ["O", 0.57, 2.55, -2.47], ["O", 0.61, -2.56, -2.51], ["O", 3.57, -0.82, -0.12]], "+5": [["O", -0.81, 0.44, -1.31], ["O", 0.57, -1.69, -0.57], ["O", 1.73, 0.39, -0.6], ["O", -1.47, -0.5, 1.07], ["O", -0.28, 1.56, 1.03], ["Ba", 1.28, -0.61, 2.11], ["Ti", -2.19, 1.34, 0.27], ["Ti", 0.97, -0.48, -2.35], ["Ba", -2.0, -2.22, -0.92], ["Ba", 1.02, 2.91, -0.87], ["O", -0.47, -2.98, 1.61], ["O", 2.41, 2.01, 1.62], ["O", -1.94, 2.84, -0.8], ["O", -0.43, -1.33, -3.25], ["O", -3.44, 0.39, -0.77], ["O", 0.97, 1.14, -3.24]], "+4": [["O", 1.27, 0.7, 1.06], ["O", -1.28, 0.71, 1.06], ["O", -1.27, -0.77, -1.05], ["O", 1.27, -0.77, -1.05], ["Ba", -0.02, -2.11, 1.42], ["Ba", 0.0, 2.05, -1.53], ["Ti", -0.02, 1.81, 2.37], ["Ti", 3.0, 0.06, -0.1], ["Ti", -3.01, 0.07, -0.1], ["Ti", -0.01, -1.65, -2.57], ["O", 2.77, 1.58, -1.15], ["O", -2.78, 1.58, -1.16], ["O", 0.0, 3.21, 1.18], ["O", 2.78, -1.7, 1.17], ["O", -2.79, -1.69, 1.17], ["O", 0.0, -0.04, -3.48]], "+3": [["O", -0.01, -1.52, 1.08], ["O", 1.3, 0.78, 1.09], ["O", -1.34, -0.74, -1.08], ["O", -0.02, 1.56, -1.06], ["Ba", -1.82, 1.08, 1.43], ["Ba", 1.83, -1.03, -1.49], ["Ti", -1.38, -2.62, -0.1], ["Ti", 1.57, -0.89, 2.35], ["Ti", -1.38, 0.82, -2.5], ["Ti", 1.57, 2.53, -0.09], ["O", 0.0, 0.02, -3.44], ["O", 2.81, -1.61, 1.16], ["O", 2.8, 1.67, -1.16], ["O", -0.01, -3.26, -1.17], ["O", -0.05, 0.03, 3.49], ["O", -2.91, -1.57, 1.22]], "+2": [["O", 1.35, 0.82, 1.14], ["O", -0.03, -1.59, 1.13], ["O", -1.41, -0.78, -1.11], ["O", -0.04, 1.61, -1.11], ["Ba", 1.77, -1.03, -1.52], ["Ba", -1.86, 1.07, 1.38], ["Ti", 1.48, -0.87, 2.29], ["Ti", 1.47, 2.5, -0.13], ["Ti", -1.42, -2.55, -0.14], ["Ti", -1.42, 0.81, -2.5], ["O", 2.77, -1.61, 1.16], ["O", 2.77, 1.67, -1.17], ["O", -0.03, 0.02, -3.45], ["O", -0.04, -3.25, -1.18], ["O", -0.08, 0.04, 3.48], ["O", -0.09, 3.33, 1.19]]}}}, "notes": {"on all the methods": ["Charges from +6 to −2 were calculated, in a supercell of 60 atoms whose images lie 9.8 Å apart. There, at one mean-value k-point, away from Γ, VASP relaxed 141 defect structures with PBEsol, and then, with r²SCAN, the best at each charge that the defect held. A relaxation stops, often at its first step in the second functional, once it is predicted to gain under 4 meV more in the first or 8 meV in the second (16 after its first step), and that gain is counted. One that runs out of steps may have up to 50 meV left. The size correction (after Kumagai and Oba) uses a static permittivity of 24 to 47 by axis. Of the structures in PBEsol, 60 began from random places, at charges of +6, +5, +4, +3 and +2, and two of these came to no usable end. Where PBEsol left other forms near the best there, the lowest few were relaxed in r²SCAN too. Last, six in PBEsol began from the best structure of a nearby charge. That stage, with its finds carried to nearby charges, lowered the first supercell's own state by 0.24 eV at +6, 0.09 eV at +3 and 0.11 eV at +2. Since the first supercell's size can decide between close structures, two more of them, at charges of +6 and +5, were relaxed in r²SCAN in a larger one too. No clearly lower state came of that.", "Only its likeliest places and some random ones were calculated, so a lower one may have been missed.", "A guest that takes a host atom's site, and leaves that atom between the others, can count as this defect too, but the search often misses such forms. The values aren't compared with those of the two as separate defects, which may cost less.", "Only the nearest neighbours are listed, so longer bonds may be left out.", "Every value leaves out spin–orbit coupling, which in r²SCAN hardly changes the host's gap.", "The host was relaxed with its symmetry kept. On a coarser k-mesh that both codes took, VASP's gap with the supercell's PAW files differs from our DFT code's in HSE06 by −0.079 eV (−2.0%), and in DD-RSH-CAM by −0.089 eV (−1.8%). The conduction-band bottom is set by our DFT code's gap, so depths below it from VASP's cells would change by as much against VASP's own.", "DD-RSH-CAM's share of exact exchange comes from the electronic permittivity in r²SCAN, and wasn't made self-consistent. Fitted to the screening in the random-phase approximation on r²SCAN's bands, its inverse range is 1.46 Å⁻¹.", "The search can still miss a lower structure. In 91 settled defects of a random sample, twelve further random starting structures at each charge that they held lowered the least energy at some Fermi level by over 0.1 eV in 11, in r²SCAN's first supercell. The median of those falls was 0.4 eV (17% of the gap), and the largest 1.9 eV. Counting unstable charges too, 27 of 424 states fell by over 0.1 eV. This record's values include no such further random structures.", "At a charge of +6, +3 and +2, the stage with random starts replaced the search's earlier state, for a gain of under 0.5 eV. That earlier state may not have gone on to any larger supercell or hybrid, where it could be the lower. ", "To scale any error here, 0.1 eV is 2.5% of this crystal's gap in HSE06. The tests and other runs of ours that the methods' notes cite mostly used earlier builds of the programs."], "on r²SCAN": ["Aligned by the mean electrostatic potential, HSE06's valence-band top lies 0.73 eV below r²SCAN's, and its conduction-band bottom 0.41 eV above r²SCAN's, whose gap is 2.83 eV with the supercell's settings. Unless it is said below, a deep level stays put while those edges move, so its depth changes by that edge's shift.", "With r²SCAN, VASP also relaxed the states that are stable or nearly so in a larger supercell, of 130 atoms whose images lie 12.7 Å apart, and corrected them likewise. That changed their energies by +0.39 eV at +6, +0.07 eV at +5, +0.27 eV at +4, +0.25 eV at +3 and +0.10 eV at +2. The results include those changes, while the structures and the relaxation that follows a capture are the first cell's. Any other charge takes the change of the nearest one that was repeated. Counting from the valence-band top, the first cell alone gave (+6/+4) at 0.71 eV; (+4/+3) at 1.08 eV; (+3/+2) at 1.85 eV; (+2/+1) not settled; (+1/0) not settled. A still larger cell might move (+6/+5), (+5/+4), (+3/+2) and the formation energy by up to as much again, either way.", "The level (+2/+1) isn't given: a further electron may well be held like the one before it, but this method can't show how deeply. It isn't known whether the defect can turn negative.", "At a charge of +4, with two unpaired electrons and 88% of the atoms' spin on one Cr, it has 4 O at 1.81 Å. At a charge of +3, with three unpaired electrons and 90% of the atoms' spin on one Cr, it has 4 O at 1.87 Å. At a charge of +5, with one unpaired electron and 85% of the atoms' spin on one Cr, it has 5 O at 1.60 to 1.89 Å, and one Ba atom has moved 0.7 Å away from it. At a charge of +2, with four unpaired electrons and 88% of the atoms' spin on one Cr, it has 4 O at 1.95 Å. At a charge of +6, it has 5 O at 1.62 to 1.88 Å, and 5 O atoms have moved 0.7 to 0.8 Å off their sites.", "At a charge of +3 the defect can capture an electron from the conduction-band bottom, which frees 2.27 eV. The atoms then move, by 1.6 amu^½ Å in mass-weighted distance, and give 0.77 eV to phonons, so the emission peaks at 1.50 eV. Of that relaxation, 0.26 eV is the correction for the cell's size, mostly for the ions' polarisation beyond it. The motion and its forces are only those within the cell. By the forces that set off that motion, the phonons' mean energy is 72 meV, and so the Huang–Rhys factor is 11. That makes the band 0.55 eV wide at half its height in the cold, and 0.59 eV at 300 K. The two states' parabolas cross 0.74 eV up, which is the classical barrier to capture without light. Any error in HSE06's gap passes into these energies. Stiff modes rule the phonons' mean energy, so the Huang–Rhys factor is a lower bound. This isn't the light of a transition within Cr's own d or f shells, which wasn't calculated. The electron is taken from its band's edge, though by this method it first traps itself in this crystal, by 0.26 eV, which would lower the zero-phonon line by as much. In our tests of an earlier version of this method in GaN, emission peaks were 0.15 to 0.9 eV too low, or 4 to 26% of its gap.", "Where Cr has a partly filled d or f shell, its levels are less sure, since r²SCAN misplaces such a shell. At a charge of 0 a state with two unpaired electrons lay lowest in PBEsol, but had some of its charge in a band. So the one that was kept, with no unpaired electrons, may be an excited state, and that charge more stable than it seems. At a charge of +1 a state with three unpaired electrons lay lowest in PBEsol, but had some of its charge in a band. So the one that was kept, with one unpaired electron, may be an excited state, and that charge more stable than it seems. At a charge of +6 the correction for the cell's size is 2.6 eV. It takes the charge as a point, and hasn't been tested here at so high a charge, so what rests on that state is less sure than usual.", "These further numbers aren't settled. By r²SCAN's own states, at +6, +5, +4, +3, +2, +1, 0 and −2, (+1/0) lies 0.15 eV inside the conduction band, and (+2/+1) lies 0.59 eV inside the conduction band.", "Whether a charge more negative than +1 is stable isn't known, since that turns on an energy that this method can't give.", "These numbers aren't settled, and are only for information. With the Fermi level at the valence-band top, the formation energy came out at 1.03 eV or less at a charge of +1 and 4.98 eV or less at 0. A bound isn't a run's energy, but that of the next charge with a weakly bound carrier added.", "With the Fermi level less than 1.52 eV above the valence-band top its energy is below zero, so it would form until it had pushed the Fermi level back.", "The size correction reaches 2.6 eV in the first supercell, so the energy at a charge of +6 and +5 is less sure. The level (+6/+5) lies inside r²SCAN's own valence band, and would leave the gap if it moved with that edge to HSE06's. By this method, the last hole at a charge of +6 is bound hardly more deeply, if at all, than one that traps itself in the perfect crystal, which gains 0.28 eV with its self-interaction avoided. So it may belong or pass to the host, and that charge may not be stable. The charge +4 is stable by only 0.10 eV, which is within this method's error, so it may not be stable at all. In such a compound of Ti, HSE06's gap may be too wide as well as too narrow, and the levels' depths err with it. The edges' error also passes into the formation energies of charged states, and of those with a shallow or localised carrier.", "The chemical potentials rest on energies at 0 K in r²SCAN, by our DFT code, of the elements, the host and any competing phases, each relaxed within its symmetry and searched for lower magnetic states in small cells. Those phases were picked from lists of known and predicted crystals by earlier calculations and learned potentials' estimates, so one may have been missed. Unmeasured cells that seem to be only the host with a little of the guest weren't counted."], "on HSE06": ["Our DFT code then relaxed the perfect cell and eleven of the defect's structures in HSE06, on the same lattice. The perfect cell's atoms moved by up to 0.04 Å, which gained 0.23 eV, and the defect's structures were given the same moves beforehand. The valence-band top and the gap of 4.16 eV are HSE06's by our DFT code for the crystal's own cell, whose atoms were relaxed likewise, but on a k-mesh and with its symmetry kept. That widened the gap by 0.20 eV.", "At a charge of +6 the last holes include some on the host's atoms, up to 3.3 Å from the guest. Their level of 0.18 eV is hardly deeper, if at all, than that of a hole in the perfect crystal, which we estimate at 0.35 eV. So that charge isn't counted. Whether a charge more positive than +5 is stable isn't known.", "At each structure's end our DFT code searched for a lower electronic state, with the net spin free. The atoms were held in that search, so it can miss a state that is lower only once they have moved. At a charge of +1 the state that counts is that search's, with three unpaired electrons, and lies 1.11 eV below the state with one unpaired electron from which the search began, which is part of its gain on relaxing.", "At a charge of +6 the defect was also relaxed from the structure and spin that it has in DD-RSH-CAM, which gave the state that counts, whose gain on relaxing is from there.", "With r²SCAN, VASP also relaxed the states that are stable or nearly so in a larger supercell, of 130 atoms whose images lie 12.7 Å apart, and corrected them likewise. That changed their energies by +0.39 eV at +6, +0.07 eV at +5, +0.27 eV at +4, +0.25 eV at +3 and +0.10 eV at +2. HSE06 wasn't run in that cell, and its energies at those charges are given the same changes. A still larger cell might move a level by up to as much again, either way. Any other charge takes the change of the nearest one that was repeated.", "As the Fermi level rises through the gap, the defect's charge seems to go from +6 to +5, then +3, then +2, then 0. (+6/+5) isn't settled, and came out 0.18 eV above the valence-band top and 3.98 eV below the conduction-band bottom. (+5/+3) lies 0.66 eV above the valence-band top and 3.50 eV below the conduction-band bottom. It takes more than one electron at once, but there the charge +4 lies 0.05 eV higher, so near that a negative U isn't shown. (+3/+2) lies 1.73 eV above the valence-band top and 2.42 eV below the conduction-band bottom. (+2/0) lies 3.70 eV above the valence-band top and 0.46 eV below the conduction-band bottom. It takes more than one electron at once, but there the charge +1 lies 0.07 eV higher, so near that a negative U isn't shown. No negative state was found to be stable in the gap.", "Counting from the valence-band top, the study from r²SCAN's energies, in HSE06's gap of 3.96 eV on r²SCAN's structure, has (+6/+5) at 0.42 eV; (+5/+4) at 0.88 eV; (+4/+3) at 1.07 eV; (+3/+2) at 1.69 eV; (+2/+1) not settled; (+1/0) not settled. Not all of that study's levels are settled.", "At a charge of +5, with one unpaired electron and 87% of the atoms' spin on one Cr, it has 5 O at 1.58 to 1.87 Å, and 5 O atoms have moved 0.6 to 0.8 Å off their sites. At a charge of +3, with three unpaired electrons and 84% of the atoms' spin on one Cr, it has 4 O at 1.86 Å. At a charge of +6, it has 5 O at 1.59 to 1.87 Å, and 4 O atoms have moved 0.7 to 0.9 Å off their sites. At a charge of +2, with four unpaired electrons and 83% of the atoms' spin on one Cr, it has 4 O at 1.95 Å. At a charge of 0, with two unpaired electrons and 60% of the atoms' spin on one Cr, it has 4 O at 1.96 Å.", "The defect's own relaxation in HSE06 gained 0.07 eV at +6, 0.53 eV at +5, 0.17 eV at +4, 0.07 eV at +3, 0.04 eV at +2, 1.35 eV at +1 and 0.52 eV at 0.", "At a charge of +3 the defect can capture an electron from the conduction-band bottom, which frees 2.42 eV. The atoms then move, by 1.6 amu^½ Å in mass-weighted distance, and give 0.94 eV to phonons, so the emission peaks at 1.48 eV. Of that relaxation, 0.25 eV is the correction for the cell's size, mostly for the ions' polarisation beyond it. The motion and its forces are only those within the cell. By the forces that set off that motion, the phonons' mean energy is 76 meV, and so the Huang–Rhys factor is 12. That makes the band 0.63 eV wide at half its height in the cold, and 0.66 eV at 300 K. The two states' parabolas cross 0.59 eV up, which is the classical barrier to capture without light. Any error in HSE06's gap passes into these energies. Stiff modes rule the phonons' mean energy, so the Huang–Rhys factor is a lower bound. This isn't the light of a transition within Cr's own d or f shells, which wasn't calculated. This hybrid's light, as it's calculated here, wasn't checked against measurement.", "Where Cr has a partly filled d or f shell, its levels are less sure, since its starting structures and spins come from semilocal functionals, and a hybrid too can misplace such a shell. That near the valence-band top, and at so high a charge, (+6/+5) may not lie in the gap at all, given the error of the correction for the cell's size. At a charge of +6 the correction for the cell's size is 0.9 eV. It takes the charge as a point, and hasn't been tested here at so high a charge, so what rests on that state is less sure than usual.", "In such a compound of Ti, HSE06's gap may be too wide as well as too narrow, and the levels' depths err with it.", "The search can miss holes that are trapped on separate anions, and the hybrid was given a further start for them only where its notes say so, on one choice of atoms. So a state with several holes may lie lower than any here, by some tenths of an eV or more, which would move or add levels on the valence band's side."], "on DD-RSH-CAM": ["Our DFT code then relaxed the perfect cell and eleven of the defect's structures in DD-RSH-CAM, on the same lattice. The perfect cell's atoms moved by up to 0.04 Å, which gained 0.33 eV, and the defect's structures were given the same moves beforehand. The valence-band top and the gap of 5.19 eV are DD-RSH-CAM's by our DFT code for the crystal's own cell, whose atoms were relaxed likewise, but on a k-mesh and with its symmetry kept. That widened the gap by 0.26 eV. DD-RSH-CAM's share of exact exchange falls from 100% at short range to 19% at long range, which is the inverse of the crystal's electronic permittivity, and is half way between at 0.3 Å. Where a band edge is made of d levels whose shell isn't full, DD-RSH-CAM's gap can be far too wide: by 1 to 3 eV in the monoxides from MnO to NiO (Liu et al., 2020, J. Phys.: Condens. Matter 32, 015502). In our tests it is 0.7 eV too wide in TiO₂, whose shell is empty, and in LiCoO₂, whose cobalt has no moment, it is 6.5 eV where HSE06 gives 4.2.", "At a charge of +6 the last holes include some on the host's atoms, up to 3.3 Å from the guest. Their level of 0.76 eV is hardly deeper, if at all, than that of a hole in the perfect crystal, which we estimate at 1.10 eV. So that charge isn't counted. Whether a charge more positive than +3 is stable isn't known.", "At each structure's end our DFT code searched for a lower electronic state, with the net spin free. The atoms were held in that search, so it can miss a state that is lower only once they have moved. At a charge of +6 the state that counts is that search's, with opposed moments and no net spin, and lies 0.04 eV below the state with two unpaired electrons from which the search began, which is part of its gain on relaxing. At a charge of +1 the state that counts is that search's, with three unpaired electrons, and lies 1.33 eV below the state with one unpaired electron from which the search began, which is part of its gain on relaxing.", "At a charge of +6 the defect was also relaxed from the structure and spin that it has in HSE06, which gave no clearly lower state that it holds tightly.", "With r²SCAN, VASP also relaxed the states that are stable or nearly so in a larger supercell, of 130 atoms whose images lie 12.7 Å apart, and corrected them likewise. That changed their energies by +0.39 eV at +6, +0.07 eV at +5, +0.27 eV at +4, +0.25 eV at +3 and +0.10 eV at +2. DD-RSH-CAM wasn't run in that cell, and its energies at those charges are given the same changes. A still larger cell might move a level by up to as much again, either way. Any other charge takes the change of the nearest one that was repeated.", "As the Fermi level rises through the gap, the defect's charge seems to go from +6 to +3, then +2, then 0. (+6/+3) isn't settled, and came out 0.76 eV above the valence-band top and 4.43 eV below the conduction-band bottom. It takes more than one electron at once, but there the charge +1 lies 0.07 eV higher, so near that a negative U isn't shown. No negative state was found to be stable in the gap.", "Counting from the valence-band top, the study from r²SCAN's energies, in HSE06's gap of 4.0 eV, has (+6/+5) at 0.42 eV; (+5/+4) at 0.88 eV; (+4/+3) at 1.07 eV; (+3/+2) at 1.69 eV; (+2/+1) not settled; (+1/0) not settled. That puts (+6/+5) 3.54 eV, (+5/+4) 3.08 eV, (+4/+3) 2.89 eV and (+3/+2) 2.27 eV below HSE06's conduction-band bottom. Not all of that study's levels are settled.", "At a charge of +3, with three unpaired electrons and 86% of the atoms' spin on one Cr, it has 4 O at 1.81 to 1.92 Å. At a charge of +6, it has 5 O at 1.57 to 1.84 Å, and 4 O atoms have moved 0.8 to 0.9 Å off their sites. At a charge of +2, with four unpaired electrons and 85% of the atoms' spin on one Cr, it has 4 O at 1.95 Å. At a charge of 0, with two unpaired electrons and 60% of the atoms' spin on one Cr, it has 4 O at 1.96 Å.", "The defect's own relaxation in DD-RSH-CAM gained 0.80 eV at +6, 0.84 eV at +5, 0.25 eV at +4, 0.21 eV at +3, 0.09 eV at +2, 1.82 eV at +1 and 1.17 eV at 0.", "Of that relaxation, 0.25 eV is the correction for the cell's size, mostly for the ions' polarisation beyond it. The motion and its forces are only those within the cell. By the forces that set off that motion, the phonons' mean energy is 79 meV, and so the Huang–Rhys factor is 14. That makes the band 0.69 eV wide at half its height in the cold, and 0.72 eV at 300 K. The two states' parabolas cross 0.97 eV up, which is the classical barrier to capture without light. Any error in DD-RSH-CAM's gap passes into these energies. Stiff modes rule the phonons' mean energy, so the Huang–Rhys factor is a lower bound. This isn't the light of a transition within Cr's own d or f shells, which wasn't calculated. This hybrid's light, as it's calculated here, wasn't checked against measurement.", "Where Cr has a partly filled d or f shell, its levels are less sure, since its starting structures and spins come from semilocal functionals, and a hybrid too can misplace such a shell. At a charge of +6 the correction for the cell's size is 1.0 eV. It takes the charge as a point, and hasn't been tested here at so high a charge, so what rests on that state is less sure than usual.", "The search can miss holes that are trapped on separate anions, and the hybrid was given a further start for them only where its notes say so, on one choice of atoms. So a state with several holes may lie lower than any here, by some tenths of an eV or more, which would move or add levels on the valence band's side."]}, "run_times": ["HSE06 single point, with a search for lower states, in our DFT code, 2 runs (60 to 61 atoms): 247 to 476 s each on 8 vCPUs (AMD EPYC, Intel Xeon).", "HSE06 relaxation, with a search for lower states, in our DFT code, 13 runs (60 to 61 atoms): 240 to 3,374 s each on 8 vCPUs (AMD EPYC, Intel Xeon).", "HSE06 band edges of the host in our DFT code (5 atoms): 7 s on 16 vCPUs (AMD EPYC).", "HSE06 relaxation of the host's own cell in our DFT code (5 atoms): 13 s on 8 vCPUs (AMD EPYC).", "HSE06 band edges of the host in our DFT code (5 atoms): 16 s on 8 vCPUs (Intel Xeon).", "DD-RSH-CAM single point, with a search for lower states, in our DFT code, 2 runs (60 to 61 atoms): 341 to 391 s each on 8 vCPUs (AMD EPYC, Intel Xeon).", "DD-RSH-CAM relaxation, with a search for lower states, in our DFT code, 14 runs (60 to 61 atoms): 403 to 8,595 s each on 8 vCPUs (AMD EPYC, Intel Xeon).", "DD-RSH-CAM band edges of the host in our DFT code (5 atoms): 13 s on 16 vCPUs (AMD EPYC).", "DD-RSH-CAM relaxation of the host's own cell in our DFT code (5 atoms): 23 s on 8 vCPUs (AMD EPYC).", "DD-RSH-CAM band edges of the host in our DFT code (5 atoms): 83 s on 8 vCPUs (Intel Xeon).", "HSE06 single point of a reference in our DFT code (2 atoms): 29 s on 8 vCPUs (AMD EPYC).", "r²SCAN single point, with a search for lower states, in our DFT code, 6 runs (60 to 61 atoms): 25 to 259 s each on 8 vCPUs (AMD EPYC, Intel Xeon).", "r²SCAN single point of a reference in our DFT code (2 atoms): 8 s on 8 vCPUs (AMD EPYC).", "G₀W₀ of the host in our DFT code (5 atoms): 6 s on 16 vCPUs (AMD EPYC).", "G₀W₀ of a doped supercell in our DFT code (61 atoms): 47 s on 16 vCPUs (Intel Xeon)."]}